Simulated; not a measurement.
{"subject": "A step of wet etching: the Si–N bond of SiF₃–NHSiH₃, attacked in water by acetic acid, with 3 further water molecules", "context": "The cluster is a free molecule that stands for one site of silicon nitride, with no lattice to hold it. The etchant is met in etchants and developers with acetic acid. Clusters and etchants are crossed systematically, so this needn't be a workable etch, and one step's rate isn't a film's etch rate.", "cluster_smiles": "F[Si:1](F)(F)[NH:2][SiH3]", "etchant_smiles": "[OH:3]C(C)=O", "numbered_atoms": "1 is the centre, 2 leaves it, and 3 or an atom like it attacks. Protons on N, O, S and halogens are free to move, so the names are of the starting forms.", "total_charge": 0, "method": {"search": "A learned potential (OrbMol-v2), with a correction for the solvent that we fitted to DFT, searched at random for the complexes, intermediates and saddles, with protons passing directly or by way of the other molecules. It kept only paths on which the named etchant breaks the named bond, though a water may bind the centre too, and which leave the cluster's other bonds whole. So an attack by another of the molecules, on another bond or on a capping group may be faster. Most of that search ran on a quicker network that we taught to copy the potential, which then refined the lowest. All structures are closed shells, so no path by way of radicals, or of the solid's own electrons and holes, was searched.", "structures_and_vibrations": "B3LYP-D4 in PySCF, in a C-PCM continuum of water with SMD's radii (but at least 2 Å for metals), then converged the lowest candidates, followed each saddle downhill to both its ends by relaxations in short steps, and gave the vibrations, by differences of its forces. Its basis is def2-SVP on H to F, and def2-TZVP on heavier atoms without the main groups' f functions, with diffuse functions on N, chalcogens and halogens. Every structure, vibration and energy here is from DFT or beyond. ", "energies": "Final energies are single points by PySCF, in the def2-TZVPD basis with density fitting, in SMD's continuum of water at 25 °C, with SMD18's radii for Br and I and at least 2 Å for each metal. Elements past Kr have def2's scalar-relativistic core potentials, and there is no other relativity, no spin–orbit coupling and no counterpoise correction. The second continuum is C-PCM, with 1.2 times the van der Waals radii (1.32 Å for H, and at least 2.4 Å for metals) and no surface tensions. The values in a vacuum are on the same structures. There most ions with two or more negative charges don't bind their last electrons, which only the basis holds in. CCSD(T) is a composite estimate of its basis limit in a vacuum, with ωB97M-V's solvation energy added: Hartree–Fock in quadruple zeta, MP2's correlation extrapolated from triple and quadruple zeta (both by PySCF), and Psi4's DLPNO-CCSD(T) less its local MP2 in triple zeta, with its normal cut-offs, but for a tight one on pairs and looser ones on triples. The bases are jun-cc-pV(n+d)Z for H, B to F and Al to Cl, cc-pwCVnZ for the d block, and aug-cc-pwCVnZ less its highest diffuse shell for the heavier p block, with core potentials from Cu on. The d block's outer cores and the heavier p block's d shells are correlated, and other cores are frozen. On 14 small reactions of ours, the local approximation was 0.014 eV (0.6% of their mean size) from canonical CCSD(T) on average, and at most 0.04 eV (3%), and bound every complex a little too weakly.", "charges_and_bond_orders": "Charges, Wiberg's bond orders (both in intrinsic atomic orbitals) and frontier levels are ωB97M-V's in SMD. Atoms are numbered by their lines in that point's own structure, and angles are in degrees.", "free_energies": "A free energy adds to each method's energy the zero-point and thermal terms of a rigid rotor and harmonic oscillator, with Grimme's free-rotor entropy for soft modes, at 1 mol/L. Each state is the lowest arrangement that was found for it, with no symmetry number or entropy of conformers, so values are for one bond. Changes of conformer and of hydrogen bonds, the moves of protons away from an intermediate's centre or within the reactants' and products' complexes, and a metal's uptake of water are all taken to be fast.", "barriers_and_rates": "The barrier is the largest rise in free energy along the path, from the separate reactants, their complex, or any intermediate that is reached before that rise's top. B3LYP-D4, with estimated thermal terms, judges which minima off the path are so reached. But where such a minimum seemed deep enough to raise the barrier, and its way in lay within about 30 kJ/mol of that top, ωB97M-V at 25 °C settles it for all methods. Every method's barrier is along the path that is lowest by ωB97M-V, which needn't be its own lowest. Rates are Eyring's, with no tunnelling or recrossing. The continuum is that of pure water at 25 °C at every temperature, which is a rough stand-in for a hot or concentrated bath, and its own entropy is counted in the energy. Bringing molecules together costs a gas's entropy here, so a barrier from the separate reactants probably grows too fast with temperature, by roughly 15 kJ/mol in 100 K, and these rates give no reliable activation energy. One sort of minimum off the path doesn't count towards the barrier: one with another of the molecules on its centre, if breaking the named bond from there was found to be clearly easier than returning to the path."}, "known_errors": "These calculations missed their check against measurements, in every method. On 31 measured rates of molecules in water, ωB97M-V's barriers are 13 kJ/mol (17%) off on average, which is over a hundredfold in rate. It orders 49 of 53 clearly different pairs of molecules' rates rightly, but its differences are about as far off as the measured ones are large. Against 19 etch rates of Si, Ge and their compounds, each taken as one site's barrier, it's 27 kJ/mol (30%) off, and orders only 16 of 21 clear pairs rightly, so it doesn't predict selectivities. Its 22 activation energies are 30 kJ/mol (51%) too low on average. No molecule tested an oxidation, fluoride's attack on Si, or any bond of Si or Ge but Si–O, and nothing tested HfO₂, ZrO₂, a low-k film or any III–V compound but AlN. For Si–N bonds, ωB97M-V's barriers are 38 kJ/mol (40%) too low on average against six etch rates of silicon nitride, and they wrongly make it faster than silica in dilute HF. In our own tests, three new searches in place of the one, with an earlier and less thorough way of following them up, moved 102 barriers by 4 kJ/mol (6%) on average, 13 of them by over 10, and by at most 26. Converging and vibrating the structures again in a triple-zeta basis on every atom moved 21 smaller cases' barriers by 1.2 kJ/mol (1.4%) on average, and by at most 4. The forces leave out the grid's response. Adding it, on a finer grid, moved 34 structures' free energies by 0.3 kJ/mol on average (0.4% of a typical barrier), and by at most 3.", "separate_reactants": {"about": "The zero of every level is the cluster alone at 1 mol/L, and the etchant together with its waters at 1 mol/L, each in the continuum.", "cluster": {"centre": "Si2", "centre's_charge": 2.09, "centre's_neighbours": [{"atoms": "Si2–N5", "group": "NH(Si), which leaves", "length_ang": 1.665, "bond_order": 0.86, "charge": -1.22, "hydrogen_bonds_accepted": 0}, {"atoms": "Si2–F1", "group": "F", "length_ang": 1.595, "bond_order": 0.65, "charge": -0.57, "hydrogen_bonds_accepted": 0, "angle_from_the_leaving_atom": 115}, {"atoms": "Si2–F3", "group": "F", "length_ang": 1.59, "bond_order": 0.65, "charge": -0.57, "hydrogen_bonds_accepted": 0, "angle_from_the_leaving_atom": 111}, {"atoms": "Si2–F4", "group": "F", "length_ang": 1.592, "bond_order": 0.65, "charge": -0.57, "hydrogen_bonds_accepted": 0, "angle_from_the_leaving_atom": 113}], "highest_filled_eV": -10.574, "lowest_empty_eV": 0.729, "imaginary_modes_counted_as_real_per_cm": ["52i"]}, "etchant_with_its_waters": {"molecules": "C₂H₄O₂ + 3 H₂O", "highest_filled_eV": -10.681}}, "mechanism": "associative: the centre takes a new group, and the bond breaks afterwards", "lowest_path_found": [{"point": "held point 1", "what": "No lower saddle was found for this part, in which Si2–O11 forms. In its place this is the structure relaxed with Si2–O11 held apart, from which DFT falls to the bonded side when it's let go.", "force_left_on_that_bond_eV_per_ang": 0.04, "free_energy_at_25_C_kJ_per_mol": {"ωB97M-V": 18.3, "PBE0-D3(BJ)": 20.6, "r²SCAN-D4": 17.6, "LC-ωPBE-D3(BJ)": 19.9, "ωB97M-V in C-PCM": 26.3}, "energy_without_thermal_terms_by_ωB97M-V_kJ_per_mol": -25.6, "centre": "Si2", "centre's_charge": 2.07, "centre's_neighbours": [{"atoms": "Si2–N5", "group": "NH(Si), which leaves", "length_ang": 1.662, "bond_order": 0.86, "charge": -1.21, "hydrogen_bonds_accepted": 0}, {"atoms": "Si2–F1", "group": "F", "length_ang": 1.593, "bond_order": 0.65, "charge": -0.57, "hydrogen_bonds_accepted": 0, "angle_from_the_leaving_atom": 114}, {"atoms": "Si2–F3", "group": "F", "length_ang": 1.594, "bond_order": 0.65, "charge": -0.57, "hydrogen_bonds_accepted": 0, "angle_from_the_leaving_atom": 110}, {"atoms": "Si2–F4", "group": "F", "length_ang": 1.596, "bond_order": 0.65, "charge": -0.57, "hydrogen_bonds_accepted": 0, "angle_from_the_leaving_atom": 116}, {"atoms": "Si2–O11", "group": "OH₂", "length_ang": 3.369, "bond_order": 0, "charge": -0.76, "hydrogen_bonds_accepted": 1, "angle_from_the_leaving_atom": 73}], "other_imaginary_modes_counted_as_real_per_cm": ["11i"]}, {"point": "intermediate 1", "what": "an adduct", "molecules": "Si₂H₆NOF₃ + C₂H₄O₂ + 2 H₂O", "free_energy_at_25_C_kJ_per_mol": {"ωB97M-V": 12.2, "PBE0-D3(BJ)": 12.4, "r²SCAN-D4": 5.9, "LC-ωPBE-D3(BJ)": 10.9, "ωB97M-V in C-PCM": 19.3}, "energy_without_thermal_terms_by_ωB97M-V_kJ_per_mol": -49.9, "centre": "Si2", "centre's_charge": 1.98, "centre's_neighbours": [{"atoms": "Si2–N5", "group": "NH(Si), which leaves", "length_ang": 1.708, "bond_order": 0.8, "charge": -1.2, "hydrogen_bonds_accepted": 0}, {"atoms": "Si2–F1", "group": "F", "length_ang": 1.634, "bond_order": 0.6, "charge": -0.6, "hydrogen_bonds_accepted": 0, "angle_from_the_leaving_atom": 122}, {"atoms": "Si2–F3", "group": "F", "length_ang": 1.68, "bond_order": 0.53, "charge": -0.64, "hydrogen_bonds_accepted": 0, "angle_from_the_leaving_atom": 95}, {"atoms": "Si2–F4", "group": "F", "length_ang": 1.738, "bond_order": 0.45, "charge": -0.6, "hydrogen_bonds_accepted": 1, "angle_from_the_leaving_atom": 90}, {"atoms": "Si2–O12", "group": "OH₂", "length_ang": 1.726, "bond_order": 0.56, "charge": -0.73, "hydrogen_bonds_accepted": 0, "angle_from_the_leaving_atom": 124}], "imaginary_modes_counted_as_real_per_cm": ["3i"]}, {"point": "saddle 1", "what": "Between the two ends of its descents, H22 moves from O12 to O11.", "unstable_mode_per_cm": "444i", "that_mode_mostly_changes": ["O12–H22", "O11–H22"], "free_energy_at_25_C_kJ_per_mol": {"ωB97M-V": 13.0, "PBE0-D3(BJ)": 11.3, "r²SCAN-D4": 3.3, "LC-ωPBE-D3(BJ)": 10.4, "ωB97M-V in C-PCM": 21.9}, "energy_without_thermal_terms_by_ωB97M-V_kJ_per_mol": -46.1, "note": "By ωB97M-V, with the thermal terms, it lies under a neighbouring minimum, and so is no barrier from that side.", "centre": "Si2", "centre's_charge": 1.97, "centre's_neighbours": [{"atoms": "Si2–N5", "group": "NH(Si), which leaves", "length_ang": 1.713, "bond_order": 0.78, "charge": -1.2, "hydrogen_bonds_accepted": 0}, {"atoms": "Si2–F1", "group": "F", "length_ang": 1.639, "bond_order": 0.59, "charge": -0.6, "hydrogen_bonds_accepted": 0, "angle_from_the_leaving_atom": 121}, {"atoms": "Si2–F3", "group": "F", "length_ang": 1.686, "bond_order": 0.52, "charge": -0.65, "hydrogen_bonds_accepted": 0, "angle_from_the_leaving_atom": 94}, {"atoms": "Si2–F4", "group": "F", "length_ang": 1.756, "bond_order": 0.44, "charge": -0.61, "hydrogen_bonds_accepted": 1, "angle_from_the_leaving_atom": 90}, {"atoms": "Si2–O12", "group": "OH", "length_ang": 1.699, "bond_order": 0.61, "charge": -0.79, "hydrogen_bonds_accepted": 1, "angle_from_the_leaving_atom": 124}], "other_changing_bonds": [{"atoms": "O11–H22", "length_ang": 1.195, "bond_order": 0.43}, {"atoms": "O12–H22", "length_ang": 1.215, "bond_order": 0.4}]}, {"point": "intermediate 2", "what": "an adduct", "molecules": "Si₂H₅NOF₃⁻ + C₂H₄O₂ + H₃O⁺ + H₂O", "free_energy_at_25_C_kJ_per_mol": {"ωB97M-V": 18.8, "PBE0-D3(BJ)": 15.5, "r²SCAN-D4": 8.9, "LC-ωPBE-D3(BJ)": 14.8, "ωB97M-V in C-PCM": 30.2}, "energy_without_thermal_terms_by_ωB97M-V_kJ_per_mol": -51.2, "centre": "Si2", "centre's_charge": 1.96, "centre's_neighbours": [{"atoms": "Si2–N5", "group": "NH(Si), which leaves", "length_ang": 1.751, "bond_order": 0.7, "charge": -1.17, "hydrogen_bonds_accepted": 1}, {"atoms": "Si2–F1", "group": "F", "length_ang": 1.732, "bond_order": 0.48, "charge": -0.63, "hydrogen_bonds_accepted": 1, "angle_from_the_leaving_atom": 91}, {"atoms": "Si2–F3", "group": "F", "length_ang": 1.636, "bond_order": 0.6, "charge": -0.59, "hydrogen_bonds_accepted": 0, "angle_from_the_leaving_atom": 121}, {"atoms": "Si2–F4", "group": "F", "length_ang": 1.697, "bond_order": 0.49, "charge": -0.64, "hydrogen_bonds_accepted": 0, "angle_from_the_leaving_atom": 91}, {"atoms": "Si2–O13", "group": "OH", "length_ang": 1.682, "bond_order": 0.67, "charge": -0.86, "hydrogen_bonds_accepted": 1, "angle_from_the_leaving_atom": 121}], "imaginary_modes_counted_as_real_per_cm": ["5i"]}, {"point": "saddle 2", "what": "Between the two ends of its descents, H25 moves from O12 to N5.", "unstable_mode_per_cm": "952i", "that_mode_mostly_changes": ["N5–H25", "O12–H25"], "free_energy_at_25_C_kJ_per_mol": {"ωB97M-V": 17.3, "PBE0-D3(BJ)": 12.2, "r²SCAN-D4": 4.4, "LC-ωPBE-D3(BJ)": 11.8, "ωB97M-V in C-PCM": 24.5}, "energy_without_thermal_terms_by_ωB97M-V_kJ_per_mol": -44.6, "note": "By ωB97M-V, with the thermal terms, it lies under a neighbouring minimum, and so is no barrier from that side.", "centre": "Si2", "centre's_charge": 1.99, "centre's_neighbours": [{"atoms": "Si2–N5", "group": "NH(Si), which leaves", "length_ang": 1.792, "bond_order": 0.62, "charge": -1.08, "hydrogen_bonds_accepted": 1}, {"atoms": "Si2–F1", "group": "F", "length_ang": 1.716, "bond_order": 0.49, "charge": -0.63, "hydrogen_bonds_accepted": 1, "angle_from_the_leaving_atom": 90}, {"atoms": "Si2–F3", "group": "F", "length_ang": 1.63, "bond_order": 0.62, "charge": -0.59, "hydrogen_bonds_accepted": 0, "angle_from_the_leaving_atom": 120}, {"atoms": "Si2–F4", "group": "F", "length_ang": 1.69, "bond_order": 0.5, "charge": -0.63, "hydrogen_bonds_accepted": 0, "angle_from_the_leaving_atom": 90}, {"atoms": "Si2–O13", "group": "OH", "length_ang": 1.672, "bond_order": 0.69, "charge": -0.86, "hydrogen_bonds_accepted": 1, "angle_from_the_leaving_atom": 119}], "other_changing_bonds": [{"atoms": "N5–H25", "length_ang": 1.317, "bond_order": 0.41}, {"atoms": "O12–H25", "length_ang": 1.208, "bond_order": 0.43}]}, {"point": "intermediate 3", "what": "an adduct", "molecules": "Si₂H₆NOF₃ + C₂H₄O₂ + 2 H₂O", "free_energy_at_25_C_kJ_per_mol": {"ωB97M-V": -11.5, "PBE0-D3(BJ)": -10.5, "r²SCAN-D4": -14.7, "LC-ωPBE-D3(BJ)": -13.5, "ωB97M-V in C-PCM": -6.2}, "energy_without_thermal_terms_by_ωB97M-V_kJ_per_mol": -79.9, "centre": "Si2", "centre's_charge": 2.01, "centre's_neighbours": [{"atoms": "Si2–N5", "group": "NH₂(Si), which leaves", "length_ang": 1.953, "bond_order": 0.45, "charge": -0.95, "hydrogen_bonds_accepted": 0}, {"atoms": "Si2–F1", "group": "F", "length_ang": 1.631, "bond_order": 0.6, "charge": -0.6, "hydrogen_bonds_accepted": 0, "angle_from_the_leaving_atom": 87}, {"atoms": "Si2–F3", "group": "F", "length_ang": 1.671, "bond_order": 0.56, "charge": -0.63, "hydrogen_bonds_accepted": 0, "angle_from_the_leaving_atom": 177}, {"atoms": "Si2–F4", "group": "F", "length_ang": 1.635, "bond_order": 0.59, "charge": -0.59, "hydrogen_bonds_accepted": 0, "angle_from_the_leaving_atom": 87}, {"atoms": "Si2–O12", "group": "OH", "length_ang": 1.645, "bond_order": 0.73, "charge": -0.89, "hydrogen_bonds_accepted": 1, "angle_from_the_leaving_atom": 88}]}, {"point": "saddle 3", "what": "Between the two ends of its descents, Si2–O10 forms.", "unstable_mode_per_cm": "73i", "that_mode_mostly_changes": ["Si2–O10"], "free_energy_at_25_C_kJ_per_mol": {"ωB97M-V": 7.5, "PBE0-D3(BJ)": 18.1, "r²SCAN-D4": 7.5, "LC-ωPBE-D3(BJ)": 10.0, "ωB97M-V in C-PCM": 14.6}, "energy_without_thermal_terms_by_ωB97M-V_kJ_per_mol": -64.9, "centre": "Si2", "centre's_charge": 1.97, "centre's_neighbours": [{"atoms": "Si2–N5", "group": "NH₂(Si), which leaves", "length_ang": 1.927, "bond_order": 0.47, "charge": -0.94, "hydrogen_bonds_accepted": 0}, {"atoms": "Si2–F1", "group": "F", "length_ang": 1.664, "bond_order": 0.57, "charge": -0.62, "hydrogen_bonds_accepted": 0, "angle_from_the_leaving_atom": 168}, {"atoms": "Si2–F3", "group": "F", "length_ang": 1.663, "bond_order": 0.55, "charge": -0.6, "hydrogen_bonds_accepted": 0, "angle_from_the_leaving_atom": 87}, {"atoms": "Si2–F4", "group": "F", "length_ang": 1.64, "bond_order": 0.57, "charge": -0.61, "hydrogen_bonds_accepted": 0, "angle_from_the_leaving_atom": 93}, {"atoms": "Si2–O10", "group": "O(C)", "length_ang": 2.454, "bond_order": 0.14, "charge": -0.59, "hydrogen_bonds_accepted": 0, "angle_from_the_leaving_atom": 82}, {"atoms": "Si2–O12", "group": "OH", "length_ang": 1.689, "bond_order": 0.66, "charge": -0.89, "hydrogen_bonds_accepted": 1, "angle_from_the_leaving_atom": 87}]}, {"point": "intermediate 4", "what": "an adduct", "molecules": "Si₂C₂H₁₀NO₃F₃ + 2 H₂O", "free_energy_at_25_C_kJ_per_mol": {"ωB97M-V": -8.6, "PBE0-D3(BJ)": 0.9, "r²SCAN-D4": -10.7, "LC-ωPBE-D3(BJ)": -10.4, "ωB97M-V in C-PCM": -1.5}, "energy_without_thermal_terms_by_ωB97M-V_kJ_per_mol": -83.9, "centre": "Si2", "centre's_charge": 1.93, "centre's_neighbours": [{"atoms": "Si2–N5", "group": "NH₂(Si), which leaves", "length_ang": 1.954, "bond_order": 0.44, "charge": -0.93, "hydrogen_bonds_accepted": 0}, {"atoms": "Si2–F1", "group": "F", "length_ang": 1.675, "bond_order": 0.54, "charge": -0.63, "hydrogen_bonds_accepted": 0, "angle_from_the_leaving_atom": 175}, {"atoms": "Si2–F3", "group": "F", "length_ang": 1.694, "bond_order": 0.51, "charge": -0.62, "hydrogen_bonds_accepted": 0, "angle_from_the_leaving_atom": 88}, {"atoms": "Si2–F4", "group": "F", "length_ang": 1.681, "bond_order": 0.53, "charge": -0.64, "hydrogen_bonds_accepted": 0, "angle_from_the_leaving_atom": 91}, {"atoms": "Si2–O10", "group": "O(C)", "length_ang": 1.91, "bond_order": 0.38, "charge": -0.57, "hydrogen_bonds_accepted": 0, "angle_from_the_leaving_atom": 83}, {"atoms": "Si2–O12", "group": "OH", "length_ang": 1.726, "bond_order": 0.6, "charge": -0.9, "hydrogen_bonds_accepted": 1, "angle_from_the_leaving_atom": 87}]}, {"point": "saddle 4", "what": "Between the two ends of its descents, Si2–N5 breaks.", "unstable_mode_per_cm": "66i", "that_mode_mostly_changes": ["Si2–N5"], "free_energy_at_25_C_kJ_per_mol": {"ωB97M-V": 22.1, "PBE0-D3(BJ)": 26.5, "r²SCAN-D4": 13.1, "LC-ωPBE-D3(BJ)": 22.1, "ωB97M-V in C-PCM": 32.8}, "energy_without_thermal_terms_by_ωB97M-V_kJ_per_mol": -38.7, "centre": "Si2", "centre's_charge": 2.0, "centre's_neighbours": [{"atoms": "Si2–N5", "group": "NH₂(Si), which leaves", "length_ang": 3.135, "bond_order": 0.05, "charge": -1.02, "hydrogen_bonds_accepted": 0}, {"atoms": "Si2–F1", "group": "F", "length_ang": 1.63, "bond_order": 0.59, "charge": -0.6, "hydrogen_bonds_accepted": 0, "angle_from_the_leaving_atom": 174}, {"atoms": "Si2–F3", "group": "F", "length_ang": 1.639, "bond_order": 0.59, "charge": -0.59, "hydrogen_bonds_accepted": 0, "angle_from_the_leaving_atom": 71}, {"atoms": "Si2–F4", "group": "F", "length_ang": 1.682, "bond_order": 0.54, "charge": -0.63, "hydrogen_bonds_accepted": 0, "angle_from_the_leaving_atom": 90}, {"atoms": "Si2–O10", "group": "O(C)", "length_ang": 1.79, "bond_order": 0.49, "charge": -0.64, "hydrogen_bonds_accepted": 0, "angle_from_the_leaving_atom": 80}, {"atoms": "Si2–O12", "group": "OH", "length_ang": 1.676, "bond_order": 0.68, "charge": -0.87, "hydrogen_bonds_accepted": 1, "angle_from_the_leaving_atom": 73}]}, {"point": "the products' complex", "molecules": "SiC₂H₄O₃F₃⁻ + SiH₆N⁺ + 2 H₂O", "free_energy_at_25_C_kJ_per_mol": {"ωB97M-V": -27.5, "PBE0-D3(BJ)": -21.4, "r²SCAN-D4": -30.8, "LC-ωPBE-D3(BJ)": -25.5, "ωB97M-V in C-PCM": -16.9}, "energy_without_thermal_terms_by_ωB97M-V_kJ_per_mol": -97.0, "centre": "Si2", "centre's_charge": 2.0, "centre's_neighbours": [{"atoms": "Si2–N5", "group": "NH₃(Si), which leaves", "length_ang": 3.931, "bond_order": 0, "charge": -0.8, "hydrogen_bonds_accepted": 0}, {"atoms": "Si2–F1", "group": "F", "length_ang": 1.635, "bond_order": 0.59, "charge": -0.59, "hydrogen_bonds_accepted": 0}, {"atoms": "Si2–F3", "group": "F", "length_ang": 1.636, "bond_order": 0.59, "charge": -0.59, "hydrogen_bonds_accepted": 1}, {"atoms": "Si2–F4", "group": "F", "length_ang": 1.71, "bond_order": 0.51, "charge": -0.61, "hydrogen_bonds_accepted": 1}, {"atoms": "Si2–O7", "group": "O(C)", "length_ang": 1.782, "bond_order": 0.5, "charge": -0.67, "hydrogen_bonds_accepted": 0}, {"atoms": "Si2–O11", "group": "OH", "length_ang": 1.649, "bond_order": 0.75, "charge": -0.91, "hydrogen_bonds_accepted": 0}]}], "barrier": {"at_25_C_kJ_per_mol": {"ωB97M-V": 45.4, "PBE0-D3(BJ)": 43.2, "r²SCAN-D4": 41.1, "LC-ωPBE-D3(BJ)": 48.6, "ωB97M-V in C-PCM": 49.8}, "range_over_the_methods_kJ_per_mol": 8.7, "that_range_as_percent_of_ωB97M-V's_barrier": 19, "by_ωB97M-V_it_runs": "from intermediate 5, a side well that is reached more easily than that top, to saddle 4", "its_parts_by_ωB97M-V_kJ_per_mol": {"energy_in_a_vacuum": 74.9, "the_continuum": -14.8, "zero_point_energy": -11.6, "thermal_enthalpy": 0.4, "minus_T_times_entropy": -3.5}, "the_same_rise_by_the_structures'_B3LYP-D4_kJ_per_mol": 43.6}, "rates": [{"celsius": 25, "barrier_by_ωB97M-V_kJ_per_mol": 45.4, "log10_of_the_rate_per_second_with_1_mol_per_L_of_etchant": {"ωB97M-V": 4.8, "PBE0-D3(BJ)": 5.2, "r²SCAN-D4": 5.6, "LC-ωPBE-D3(BJ)": 4.3, "ωB97M-V in C-PCM": 4.1}, "log10_of_the_dilute_rate_constant_from_the_separate_reactants_by_ωB97M-V_L_per_mol_s": 8.9}, {"celsius": 80, "barrier_by_ωB97M-V_kJ_per_mol": 45.0, "log10_of_the_rate_per_second_with_1_mol_per_L_of_etchant": {"ωB97M-V": 6.2, "PBE0-D3(BJ)": 6.6, "r²SCAN-D4": 6.9, "LC-ωPBE-D3(BJ)": 5.7, "ωB97M-V in C-PCM": 5.6}}], "no_reactants'_complex": "By ωB97M-V at 25 °C, the lowest that was found lies above both the separate reactants and a saddle or held point that leads on from it, so it's left out, and the path starts from the separate reactants.", "another_path": {"mechanism": "associative: the centre takes a new group, and the bond breaks afterwards", "points": ["held point 1", "intermediate 1", "saddle 1", "intermediate 2", "saddle 2", "intermediate 3", {"point": "saddle 5", "what": "Between the two ends of its descents, Si2–O10 forms and H26 moves from O7 to O12.", "unstable_mode_per_cm": "61i", "that_mode_mostly_changes": ["Si2–O10"], "free_energy_at_25_C_kJ_per_mol": {"ωB97M-V": 9.2, "PBE0-D3(BJ)": 16.3, "r²SCAN-D4": 8.2, "LC-ωPBE-D3(BJ)": 9.4, "ωB97M-V in C-PCM": 15.0}, "energy_without_thermal_terms_by_ωB97M-V_kJ_per_mol": -61.7, "centre": "Si2", "centre's_charge": 1.98, "centre's_neighbours": [{"atoms": "Si2–N5", "group": "NH₂(Si), which leaves", "length_ang": 1.938, "bond_order": 0.46, "charge": -0.94, "hydrogen_bonds_accepted": 0}, {"atoms": "Si2–F1", "group": "F", "length_ang": 1.64, "bond_order": 0.57, "charge": -0.59, "hydrogen_bonds_accepted": 1, "angle_from_the_leaving_atom": 93}, {"atoms": "Si2–F3", "group": "F", "length_ang": 1.644, "bond_order": 0.59, "charge": -0.6, "hydrogen_bonds_accepted": 0, "angle_from_the_leaving_atom": 86}, {"atoms": "Si2–F4", "group": "F", "length_ang": 1.663, "bond_order": 0.57, "charge": -0.62, "hydrogen_bonds_accepted": 0, "angle_from_the_leaving_atom": 170}, {"atoms": "Si2–O10", "group": "O(C)", "length_ang": 2.798, "bond_order": 0.08, "charge": -0.6, "hydrogen_bonds_accepted": 0, "angle_from_the_leaving_atom": 78}, {"atoms": "Si2–O12", "group": "OH", "length_ang": 1.673, "bond_order": 0.67, "charge": -0.88, "hydrogen_bonds_accepted": 1, "angle_from_the_leaving_atom": 86}]}, {"point": "intermediate 5", "what": "an adduct", "molecules": "Si₂C₂H₁₀NO₃F₃ + 2 H₂O", "free_energy_at_25_C_kJ_per_mol": {"ωB97M-V": -23.4, "PBE0-D3(BJ)": -16.7, "r²SCAN-D4": -27.9, "LC-ωPBE-D3(BJ)": -26.5, "ωB97M-V in C-PCM": -17.0}, "energy_without_thermal_terms_by_ωB97M-V_kJ_per_mol": -98.8, "centre": "Si2", "centre's_charge": 1.93, "centre's_neighbours": [{"atoms": "Si2–N5", "group": "NH₂(Si), which leaves", "length_ang": 1.931, "bond_order": 0.46, "charge": -0.93, "hydrogen_bonds_accepted": 0}, {"atoms": "Si2–F1", "group": "F", "length_ang": 1.674, "bond_order": 0.53, "charge": -0.64, "hydrogen_bonds_accepted": 0, "angle_from_the_leaving_atom": 89}, {"atoms": "Si2–F3", "group": "F", "length_ang": 1.671, "bond_order": 0.53, "charge": -0.63, "hydrogen_bonds_accepted": 0, "angle_from_the_leaving_atom": 91}, {"atoms": "Si2–F4", "group": "F", "length_ang": 1.713, "bond_order": 0.48, "charge": -0.6, "hydrogen_bonds_accepted": 1, "angle_from_the_leaving_atom": 89}, {"atoms": "Si2–O7", "group": "O(C)", "length_ang": 1.799, "bond_order": 0.49, "charge": -0.66, "hydrogen_bonds_accepted": 0, "angle_from_the_leaving_atom": 87}, {"atoms": "Si2–O11", "group": "OH₂", "length_ang": 1.814, "bond_order": 0.48, "charge": -0.71, "hydrogen_bonds_accepted": 0, "angle_from_the_leaving_atom": 178}]}, {"point": "saddle 6", "what": "Between the two ends of its descents, Si2–N5 breaks and H24 moves from O12 to O11.", "unstable_mode_per_cm": "66i", "that_mode_mostly_changes": ["Si2–N5"], "free_energy_at_25_C_kJ_per_mol": {"ωB97M-V": 24.6, "PBE0-D3(BJ)": 28.8, "r²SCAN-D4": 15.8, "LC-ωPBE-D3(BJ)": 23.9, "ωB97M-V in C-PCM": 36.0}, "energy_without_thermal_terms_by_ωB97M-V_kJ_per_mol": -37.6, "centre": "Si2", "centre's_charge": 2.01, "centre's_neighbours": [{"atoms": "Si2–N5", "group": "NH₂(Si), which leaves", "length_ang": 3.2, "bond_order": 0.04, "charge": -1.02, "hydrogen_bonds_accepted": 0}, {"atoms": "Si2–F1", "group": "F", "length_ang": 1.683, "bond_order": 0.54, "charge": -0.63, "hydrogen_bonds_accepted": 0, "angle_from_the_leaving_atom": 89}, {"atoms": "Si2–F3", "group": "F", "length_ang": 1.635, "bond_order": 0.59, "charge": -0.6, "hydrogen_bonds_accepted": 0, "angle_from_the_leaving_atom": 67}, {"atoms": "Si2–F4", "group": "F", "length_ang": 1.63, "bond_order": 0.59, "charge": -0.6, "hydrogen_bonds_accepted": 0, "angle_from_the_leaving_atom": 174}, {"atoms": "Si2–O10", "group": "O(C)", "length_ang": 1.777, "bond_order": 0.5, "charge": -0.66, "hydrogen_bonds_accepted": 0, "angle_from_the_leaving_atom": 83}, {"atoms": "Si2–O12", "group": "OH", "length_ang": 1.684, "bond_order": 0.66, "charge": -0.84, "hydrogen_bonds_accepted": 1, "angle_from_the_leaving_atom": 74}], "other_changing_bonds": [{"atoms": "O11–H24", "length_ang": 1.033, "bond_order": 0.64}, {"atoms": "O12–H24", "length_ang": 1.505, "bond_order": 0.19}]}, "the products' complex"], "barrier_at_25_C_kJ_per_mol": {"ωB97M-V": 48.0, "PBE0-D3(BJ)": 45.8, "r²SCAN-D4": 43.7, "LC-ωPBE-D3(BJ)": 51.9, "ωB97M-V in C-PCM": 55.5}}, "other_minima": [{"point": "intermediate 6", "what": "an adduct", "molecules": "Si₂H₈NO₂F₃ + C₂H₄O₂ + H₂O", "free_energy_at_25_C_kJ_per_mol": {"ωB97M-V": -23.1, "PBE0-D3(BJ)": -17.0, "r²SCAN-D4": -25.8, "LC-ωPBE-D3(BJ)": -28.0, "ωB97M-V in C-PCM": -19.5}, "energy_without_thermal_terms_by_ωB97M-V_kJ_per_mol": -96.9, "centre": "Si2", "centre's_charge": 1.95, "centre's_neighbours": [{"atoms": "Si2–N5", "group": "NH₂(Si), which leaves", "length_ang": 1.981, "bond_order": 0.41, "charge": -0.94, "hydrogen_bonds_accepted": 0}, {"atoms": "Si2–F1", "group": "F", "length_ang": 1.682, "bond_order": 0.54, "charge": -0.64, "hydrogen_bonds_accepted": 0, "angle_from_the_leaving_atom": 177}, {"atoms": "Si2–F3", "group": "F", "length_ang": 1.686, "bond_order": 0.52, "charge": -0.64, "hydrogen_bonds_accepted": 0, "angle_from_the_leaving_atom": 86}, {"atoms": "Si2–F4", "group": "F", "length_ang": 1.686, "bond_order": 0.53, "charge": -0.64, "hydrogen_bonds_accepted": 0, "angle_from_the_leaving_atom": 89}, {"atoms": "Si2–O11", "group": "OH₂", "length_ang": 1.837, "bond_order": 0.43, "charge": -0.72, "hydrogen_bonds_accepted": 0, "angle_from_the_leaving_atom": 86}, {"atoms": "Si2–O12", "group": "OH", "length_ang": 1.748, "bond_order": 0.55, "charge": -0.86, "hydrogen_bonds_accepted": 1, "angle_from_the_leaving_atom": 89}]}], "net_reaction": {"about": "That bond's reaction with the neutral reagent, between separate molecules in the continuum with no explicit water, each at 1 mol/L but for water, which is pure. Against eight measured equilibria, ωB97M-V's net reactions are 28 kJ/mol (109%) too favourable for the four in which HF replaces a borate's OH, and 6 (47%) off on average for the rest.", "smiles": "CC(=O)O + F[Si](F)(F)N[SiH3] >> CC(=O)O[Si](F)(F)F + N[SiH3]", "free_energy_at_25_C_kJ_per_mol": {"ωB97M-V": 9.4, "PBE0-D3(BJ)": 13.4, "r²SCAN-D4": 6.4, "LC-ωPBE-D3(BJ)": 15.4, "CCSD(T)": 7.6, "ωB97M-V in C-PCM": 3.9}, "energy_without_thermal_terms_by_ωB97M-V_kJ_per_mol": 10.5}, "other_saddles_or_held_points": {"about": "These are the structures' own B3LYP-D4 energies, with no thermal terms, above the separate reactants. None is on the paths above.", "list": [{"between": ["intermediate 6", "intermediate 3"], "is_a_saddle": true, "energy_kJ_per_mol": -56.3, "changing_bonds_ang": ["Si–O 2.85"]}]}, "starts_in_the_search": 8577, "doubts": ["Some of these results are doubtful; see the notes after them."], "series": ["Si–NHSiH₃, with NH₂ or F on the centre, in which what changes is the number of F groups on the centre", "Si–NHSiH₃, with OH or F on the centre, in which what changes is the number of F groups on the centre", "SiF–NHSiH₃, with F or NHSiH₃ on the centre, in which what changes is the number of NHSiH₃ groups on the centre", "SiF₃ bound to N, in which what changes is the group that leaves", "SiF₃ bound to SiH₃ through a bridge, in which what changes is the bridge", "SiF₃–NHSiH₃ with each etchant"], "structures_ang": {"the separate cluster": ["F -2.493 -0.786 0.443", "Si -0.960 -1.150 0.191", "F -0.866 -1.523 -1.352", "F -0.737 -2.488 1.025", "N 0.131 0.044 0.590", "Si 0.981 1.204 -0.412", "H 0.312 0.137 1.595", "H 0.671 2.580 0.040", "H 0.517 0.998 -1.800", "H 2.444 0.985 -0.320"], "held point 1": ["F 0.729 1.878 2.717", "Si 1.496 0.523 2.382", "F 2.138 0.011 3.748", "F 2.745 0.978 1.498", "N 0.520 -0.651 1.725", "Si 0.415 -2.376 1.985", "O -1.523 -1.056 -0.500", "C -0.831 -1.250 -1.503", "C -0.903 -2.510 -2.314", "O 0.060 -0.382 -1.932", "O 0.270 1.754 -0.504", "O 0.784 4.027 -1.980", "O -2.254 1.441 0.547", "H -0.111 -0.324 0.986", "H 0.729 -3.105 0.734", "H -0.950 -2.748 2.425", "H 1.400 -2.724 3.033", "H -2.099 0.526 0.223", "H -0.895 -2.277 -3.389", "H -1.796 -3.088 -2.049", "H -0.004 -3.111 -2.098", "H 0.439 2.569 -1.034", "H 0.117 0.462 -1.348", "H 0.721 3.868 -2.935", "H 1.694 4.339 -1.847", "H -0.614 1.866 -0.083", "H -2.274 1.363 1.513"], "intermediate 1": ["F -2.383 -0.987 -2.468", "Si -2.092 -0.312 -1.009", "F -3.181 -1.354 -0.268", "F -0.836 0.640 -1.742", "N -2.881 1.109 -0.485", "Si -2.395 2.759 -0.701", "O 1.647 -0.431 0.093", "C 2.276 0.483 -0.452", "C 3.718 0.762 -0.185", "O 1.713 1.290 -1.327", "O -0.864 -2.845 1.637", "O -0.834 -1.089 -0.119", "O 1.793 -2.495 2.002", "H 1.919 -1.732 1.399", "H -3.416 3.599 -0.024", "H -1.072 3.051 -0.093", "H -2.334 3.160 -2.130", "H -3.736 0.967 0.052", "H 4.285 0.643 -1.122", "H 4.106 0.080 0.580", "H 3.834 1.808 0.138", "H -1.371 -2.595 2.426", "H -0.958 -1.837 0.620", "H 0.129 -0.774 -0.117", "H 0.759 1.058 -1.476", "H 2.080 -2.180 2.873", "H 0.096 -2.777 1.896"], "saddle 1": ["F -0.523 -2.071 -2.786", "Si -1.158 -0.965 -1.757", "F -2.503 -1.945 -1.484", "F 0.301 -0.013 -1.971", "N -2.086 0.354 -2.333", "Si -1.537 1.913 -2.850", "O 1.244 0.036 1.166", "C 2.087 0.838 0.755", "C 3.118 1.478 1.627", "O 2.153 1.186 -0.515", "O -1.765 -2.114 1.810", "O -0.705 -1.182 -0.134", "O -0.010 -1.031 3.419", "H 0.578 -0.612 2.751", "H -2.746 2.687 -3.234", "H -0.829 2.663 -1.781", "H -0.636 1.851 -4.029", "H -3.094 0.206 -2.365", "H 4.109 1.090 1.340", "H 2.923 1.249 2.682", "H 3.127 2.565 1.460", "H -1.300 -1.702 0.789", "H -1.120 -1.779 2.518", "H 0.080 -0.697 0.246", "H 1.453 0.727 -1.054", "H 0.557 -1.647 3.909", "H -1.718 -3.085 1.820"], "intermediate 2": ["F 2.809 -0.914 0.744", "Si 2.091 0.454 -0.040", "F 3.551 1.192 -0.033", "F 1.392 1.817 -0.770", "N 1.590 -0.552 -1.384", "Si 1.097 0.071 -2.947", "O -1.271 1.788 1.175", "C -2.334 1.089 0.858", "C -3.612 1.872 0.886", "O -2.298 -0.108 0.553", "O 0.980 -2.820 1.621", "O -0.519 -1.796 -0.179", "O 1.075 0.686 1.281", "H 2.102 -1.435 -1.444", "H 2.051 1.053 -3.517", "H 1.026 -1.098 -3.859", "H -0.245 0.690 -2.859", "H -1.165 -1.088 0.176", "H -3.568 2.646 0.102", "H -4.472 1.216 0.710", "H -3.712 2.388 1.852", "H -0.027 -2.244 0.608", "H 1.763 -2.253 1.458", "H 0.725 -2.648 2.542", "H 0.212 -1.310 -0.701", "H -0.401 1.267 1.171", "H 1.162 0.039 1.997"], "saddle 2": ["F 2.827 -0.728 0.810", "Si 2.027 0.546 -0.014", "F 3.448 1.333 -0.156", "F 1.232 1.793 -0.832", "N 1.519 -0.608 -1.288", "Si 1.089 -0.053 -2.930", "O -1.364 1.867 1.249", "C -2.400 1.156 0.854", "C -3.703 1.894 0.935", "O -2.312 -0.008 0.463", "O 0.997 -2.658 1.821", "O -0.455 -1.766 -0.227", "O 1.029 0.808 1.302", "H 2.158 -1.410 -1.326", "H 2.082 0.909 -3.453", "H 1.085 -1.270 -3.775", "H -0.264 0.537 -2.896", "H -1.107 -1.078 0.094", "H -3.624 2.845 0.387", "H -4.518 1.285 0.527", "H -3.910 2.139 1.989", "H -0.038 -2.186 0.581", "H 1.801 -2.153 1.588", "H 1.261 -3.590 1.787", "H 0.462 -1.195 -0.767", "H -0.486 1.370 1.218", "H 1.165 0.221 2.062"], "intermediate 3": ["F -0.271 3.263 -0.640", "Si -0.400 1.931 -1.572", "F -1.965 2.327 -2.003", "F 0.101 2.074 -3.122", "N 1.462 1.555 -1.117", "Si 2.358 0.336 -2.112", "O 1.483 0.541 1.619", "C 0.937 -0.533 1.853", "C 1.219 -1.380 3.056", "O 0.030 -1.055 1.036", "O -2.601 -2.118 1.361", "O -0.799 0.472 -0.926", "O -3.270 -0.432 -0.708", "H 1.979 2.444 -1.143", "H 1.403 -0.706 -2.531", "H 3.423 -0.233 -1.259", "H 2.929 1.056 -3.267", "H 1.482 1.268 -0.117", "H 1.961 -0.897 3.702", "H 0.284 -1.550 3.611", "H 1.589 -2.364 2.726", "H -1.669 -1.836 1.444", "H -3.012 -1.879 2.207", "H -1.764 0.193 -0.930", "H -0.194 -0.439 0.269", "H -3.568 -0.960 -1.464", "H -3.127 -1.080 0.026"], "saddle 3": ["F -1.997 2.332 0.623", "Si -1.714 0.693 0.571", "F -0.763 0.817 1.929", "F -3.101 0.196 1.292", "N -1.027 -1.099 0.395", "Si -0.417 -1.955 1.872", "O 2.514 0.374 -0.112", "C 1.604 1.292 0.150", "C 2.039 2.341 1.124", "O 0.485 1.250 -0.364", "O -0.514 -0.383 -3.120", "O -2.083 0.604 -1.075", "O 1.324 -1.493 -1.497", "H -0.258 -1.107 -0.296", "H 0.905 -1.393 2.199", "H -0.297 -3.380 1.492", "H -1.403 -1.789 2.954", "H 1.770 -2.280 -1.841", "H 1.336 3.182 1.122", "H 2.059 1.887 2.129", "H 3.058 2.683 0.894", "H 2.114 -0.349 -0.701", "H -1.063 -0.999 -3.627", "H -1.102 -0.043 -2.402", "H -2.431 1.432 -1.436", "H -1.764 -1.657 -0.056", "H 0.727 -1.155 -2.217"], "intermediate 4": ["F -1.296 2.502 0.449", "Si -1.420 0.833 0.531", "F -0.780 0.815 2.099", "F -2.984 0.839 1.146", "N -1.386 -1.120 0.578", "Si -0.514 -1.934 1.938", "O 2.545 0.594 -0.399", "C 1.506 1.083 0.195", "C 1.749 2.160 1.195", "O 0.376 0.621 -0.086", "O -0.510 -0.739 -2.936", "O -1.909 0.684 -1.118", "O 1.922 -1.305 -1.957", "H -1.006 -1.453 -0.317", "H 0.871 -1.437 1.978", "H -0.523 -3.381 1.618", "H -1.265 -1.689 3.181", "H 2.523 -1.372 -2.715", "H 0.958 2.916 1.137", "H 1.701 1.702 2.196", "H 2.741 2.603 1.050", "H 2.290 -0.181 -1.054", "H -1.057 -1.511 -3.143", "H -1.036 -0.213 -2.275", "H -2.148 1.533 -1.516", "H -2.367 -1.428 0.565", "H 1.017 -1.123 -2.340"], "saddle 4": ["F -1.369 2.912 0.384", "Si -1.386 1.294 0.579", "F -0.577 0.995 1.973", "F -2.830 1.269 1.441", "N -1.110 -1.803 0.982", "Si 0.386 -2.112 1.784", "O 2.244 0.825 -0.887", "C 1.363 1.410 -0.221", "C 1.723 2.563 0.666", "O 0.136 1.013 -0.321", "O -0.985 -1.146 -2.448", "O -2.125 0.564 -0.735", "O 1.495 -1.198 -2.149", "H -1.180 -2.004 -0.014", "H 0.821 -3.541 1.783", "H 0.247 -1.697 3.201", "H 1.464 -1.339 1.124", "H 1.716 -1.982 -1.616", "H 1.098 3.433 0.418", "H 1.509 2.293 1.711", "H 2.785 2.811 0.557", "H -1.222 -0.869 -3.347", "H 0.444 -1.172 -2.271", "H -1.407 -0.483 -1.834", "H -3.068 0.388 -0.604", "H -1.971 -2.086 1.448", "H 1.800 -0.338 -1.605"], "the products' complex": ["F -1.380 0.038 0.162", "Si -0.744 -0.358 1.615", "F 0.860 -0.676 1.634", "F -1.051 -2.006 1.275", "N 0.796 0.241 -1.952", "Si -0.774 -0.141 -2.807", "O -0.429 1.358 1.980", "C 0.244 2.246 1.297", "C 0.343 3.587 1.971", "O 0.761 2.023 0.198", "O -1.656 -0.407 2.988", "O -0.135 -3.686 -0.690", "O 2.025 -1.972 -0.788", "H 1.463 0.721 -2.569", "H -0.402 -0.306 -4.226", "H -1.291 -1.393 -2.234", "H -1.664 1.015 -2.605", "H -2.052 -1.272 3.174", "H 0.906 4.297 1.354", "H -0.670 3.974 2.162", "H 0.835 3.465 2.949", "H -0.683 -3.569 -1.481", "H 1.985 -1.636 0.123", "H 0.677 0.861 -1.115", "H -0.562 -3.126 -0.009", "H 1.288 -0.624 -1.591", "H 1.311 -2.655 -0.817"], "saddle 5": ["F 1.473 -2.188 -0.406", "Si 0.111 -1.379 0.021", "F -1.074 -2.499 -0.187", "F 0.166 -1.743 1.643", "N -0.267 -0.855 -1.806", "Si 0.830 0.380 -2.568", "O -1.435 1.923 0.426", "C -2.486 1.117 0.417", "C -3.800 1.819 0.575", "O -2.363 -0.100 0.288", "O 3.823 -1.378 1.103", "O 0.548 0.217 0.269", "O 2.329 0.655 2.211", "H -0.306 -1.704 -2.385", "H 2.214 0.093 -2.155", "H 0.680 0.196 -4.029", "H 0.362 1.717 -2.168", "H 2.046 0.423 3.109", "H -3.815 2.344 1.543", "H -4.628 1.102 0.525", "H -3.907 2.580 -0.213", "H -1.235 -0.504 -1.815", "H 3.142 -1.812 0.558", "H 4.143 -2.073 1.699", "H 1.122 0.393 1.068", "H -0.606 1.356 0.343", "H 2.933 -0.077 1.933"], "intermediate 5": ["F 1.896 -0.235 -1.786", "Si 0.869 0.109 -0.510", "F 2.025 1.051 0.244", "F -0.248 0.467 0.739", "N 0.208 1.635 -1.490", "Si -1.275 2.486 -0.880", "O -0.425 -0.840 -1.324", "C -1.065 -1.922 -0.983", "C -2.291 -2.210 -1.798", "O -0.693 -2.665 -0.059", "O 1.438 -1.353 0.401", "O 0.504 0.979 3.340", "O 2.257 -1.037 2.815", "H 0.050 1.330 -2.459", "H -0.932 3.127 0.401", "H -1.601 3.510 -1.898", "H -2.364 1.501 -0.776", "H 0.980 2.311 -1.562", "H -2.737 -3.170 -1.513", "H -3.018 -1.397 -1.640", "H -2.030 -2.211 -2.867", "H 1.790 -1.219 1.356", "H 0.701 -2.046 0.413", "H 0.883 1.866 3.438", "H 0.179 0.943 2.418", "H 3.181 -0.744 2.854", "H 1.718 -0.264 3.126"], "saddle 6": ["F 1.087 -3.047 -1.259", "Si 1.090 -1.636 -0.341", "F 0.026 -2.332 0.687", "F 2.589 -1.885 0.249", "N -1.955 -1.132 -1.185", "Si -2.604 0.005 -0.062", "O 0.655 1.526 1.962", "C 0.867 0.328 1.724", "C 1.093 -0.650 2.842", "O 0.878 -0.077 0.484", "O 0.393 1.666 -2.203", "O 1.136 -0.718 -1.752", "O 0.421 3.077 -0.182", "H -1.992 -0.907 -2.179", "H -2.191 -0.379 1.309", "H -2.072 1.345 -0.405", "H -4.094 0.111 -0.053", "H 1.194 3.663 -0.187", "H 1.906 -1.348 2.602", "H 0.175 -1.243 2.976", "H 1.312 -0.111 3.772", "H 0.413 2.276 -1.306", "H -0.525 1.634 -2.524", "H 0.681 0.698 -1.986", "H 1.153 -1.240 -2.568", "H -2.149 -2.122 -1.048", "H 0.514 2.498 0.633"], "intermediate 6": ["F 0.462 2.698 0.077", "Si -0.887 1.716 -0.135", "F -1.239 2.457 -1.608", "F -1.900 2.754 0.724", "N -2.456 0.563 -0.499", "Si -2.652 -0.916 0.518", "O 1.986 -0.968 -0.039", "C 2.060 -1.329 1.142", "C 3.110 -2.275 1.638", "O 1.223 -0.911 2.062", "O 0.086 0.475 -1.078", "O -0.553 0.755 1.286", "O 0.868 1.020 -3.522", "H -3.291 1.155 -0.413", "H -3.808 -1.648 -0.056", "H -2.974 -0.510 1.897", "H -1.445 -1.750 0.403", "H -2.431 0.301 -1.491", "H 3.718 -1.768 2.405", "H 3.750 -2.611 0.815", "H 2.626 -3.137 2.121", "H 0.819 -0.053 -0.628", "H 0.387 0.713 -2.009", "H -0.820 1.201 2.102", "H 0.530 -0.247 1.693", "H 1.261 1.905 -3.596", "H 1.570 0.413 -3.809"]}, "notes_on_the_results": {"doubts": ["A side branch leads to intermediate 6, with another of the molecules bound to the centre. By our calculation of a like case, in which that molecule is the etchant, breaking the named bond from there, or one like it, is easier than returning to the path. That rival reaction may well be the main one, and the barrier leaves its branch out."]}, "run_times": ["search by a learned potential (OrbMol-v2) plus a model of solvation (27 atoms): 783 s on 32 vCPUs (AMD EPYC).", "convergence of saddles, with the descents to their ends, by B3LYP-D4 in C-PCM water, in PySCF, 8 runs (27 atoms): 355 to 1,246 s each on 8 vCPUs (AMD EPYC).", "relaxation of the lowest candidates by B3LYP-D4 in C-PCM water, in PySCF, 8 runs (27 atoms): 310 to 611 s each on 8 vCPUs (AMD EPYC, Intel Xeon).", "vibrations by B3LYP-D4 in C-PCM water, in PySCF, 16 runs (17 to 27 atoms): 131 to 1,204 s each on 16 vCPUs (AMD EPYC, Intel Xeon).", "def2-TZVPD single points in PySCF, in four functionals in SMD water, and in ωB97M-V also in C-PCM and a vacuum, 16 runs (27 atoms): 515 to 828 s each on 8 vCPUs (AMD EPYC, Intel Xeon).", "search by a learned potential (OrbMol-v2) plus a model of solvation, 3 runs (7 to 10 atoms): 22 to 213 s each on 4 vCPUs (AMD EPYC).", "relaxation of the lowest candidates by B3LYP-D4 in C-PCM water, in PySCF, 5 runs (7 to 17 atoms): 19 to 272 s each on 4 vCPUs (AMD EPYC).", "vibrations by B3LYP-D4 in C-PCM water, in PySCF, 4 runs (7 to 11 atoms): 32 to 181 s each on 4 vCPUs (AMD EPYC).", "search by a learned potential (OrbMol-v2) plus a model of solvation, 2 runs (11 to 17 atoms): 22 to 685 s each on 16 vCPUs (AMD EPYC).", "def2-TZVPD single points in PySCF, in four functionals in SMD water, and in ωB97M-V also in C-PCM and a vacuum, 5 runs (7 to 17 atoms): 44 to 190 s each on 4 vCPUs (AMD EPYC)."]}